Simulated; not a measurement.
{"formula": "RbHg2InS4", "space_group": "I222", "property": "Bader charges", "method": {"name": "r²SCAN+rVV10, with Bader's analysis of the density", "program": "our DFT code", "known_error": "In our tests on over 100 crystals, our DFT code's and VASP's mean charges of an element differed by 0.01 e in the median, and by about 0.3 e at most, in perchlorates, where our DFT code's match a calculation with all the electrons."}, "notes": ["A Bader charge is not an oxidation state: in a salt it's usually smaller, and in an alloy it also counts how the atoms share the space.", "Our own script averages the atoms' charges, and gives any maximum of the density on a bond between two like atoms of a non-metal or metalloid to those atoms.", "The values leave out spin–orbit coupling.", "The remaining notes are on the crystal's structure and ground state.", "The gap in r²SCAN+rVV10 is typically 20 to 30% too narrow, by our tests."], "structure": {"cell": {"a": 6.673, "b": 7.804, "c": 8.542}, "sites": [["Rb", "2a", 0, 0, 0], ["Hg", "4j", 0, 0.5, 0.1835], ["In", "2c", 0, 0, 0.5], ["S", "8k", 0.2173, 0.181, 0.3316]], "relaxed_in": "r²SCAN+rVV10", "starting_structure": "a calculated one from the Alexandria database"}, "values": {"mean_charges_e": {"Rb": 0.83, "Hg": 0.52, "In": 1.33, "S": -0.8}, "mean_basin_volumes_Å3": {"Rb": 27.2, "Hg": 25.7, "In": 18.4, "S": 30.7}}, "ground_state": {"method": "r²SCAN+rVV10", "program": "our DFT code", "energy_above_hull_meV_per_atom": 14, "magnetic_order": "none"}, "run_times": {"this_property": ["Our DFT code, r²SCAN+rVV10 single point with Bader charges (8 atoms, 192 k-points): 40 s on 4 vCPUs (Intel Xeon)."]}}